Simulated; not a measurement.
{"formula": "TaNiRuZn", "space_group": "F-43m", "property": "Mössbauer parameters", "of": {"nucleus": "99Ru"}, "method": {"name": "r²SCAN", "program": "dft", "known_error": "In our tests its isomer shifts missed 11 measured ones by 0.06 mm/s on average, of a range of 1.9."}, "notes": ["The parameters are for atoms at rest. Velocities are for the γ ray of 89.4 keV.", "The hyperfine field rests on the calculated magnetic order, leaves out its orbital and dipolar parts, which can be as large, and isn't given as a value. In our tests on two oxides, with parallel spins, it was 0.9 and 2.9 times the measured one.", "The isomer shift is against Ru metal, from the density at the nucleus by a straight line that is fitted to the measured shifts of 11 sites. Four of those are complex ions, which we calculated in salts of our own choice.", "The values leave out spin–orbit coupling."], "caution": "The crystal's structure or ground state is in some doubt; see the notes after the results.", "structure": {"cell": {"a": 6.048}, "sites": [["Ta", "4a", 0, 0, 0], ["Ni", "4c", 0.25, 0.25, 0.25], ["Ru", "4d", 0.75, 0.75, 0.75], ["Zn", "4b", 0.5, 0.5, 0.5]], "relaxed_in": "r²SCAN", "starting_structure": "a calculated one from the Open Quantum Materials Database"}, "values": {"sites": {"Ru": {"isomer_shift_mm_per_s": -0.06, "quadrupole_coupling_mm_per_s": 0, "contact_hyperfine_field_T": null}}}, "ground_state": {"method": "r²SCAN", "program": "dft", "energy_above_hull_meV_per_atom": 83, "magnetic_order": "ferromagnetic", "kind_of_order_is_decided_in_this_method": false}, "notes_on_the_results": {"notes": ["At Ru the calculation gives a contact hyperfine field of +23.3 T, counted as positive along the crystal's net spin moment.", "By Löwdin's projections, Ru's d orbitals hold 7.61 electrons. These counts move charge from anions to cations, so they compare only between sites with like neighbours, and to about 0.03 electron.", "The remaining notes are on the crystal's structure and ground state.", "The magnetic order is undecided, since the lowest states are too close to rank with confidence. DFT often gives a metal weak moments that the real one lacks, so this one's may not be real."]}, "run_times": {"this_property": ["r²SCAN single point with electric field gradients (4 atoms, 26×26×26 k-mesh, spin-polarised): 36 s on 16 vCPUs (AMD EPYC).", "r²SCAN single point with electric field gradients (4 atoms, 19×19×19 k-mesh, spin-polarised): 2.6 min on 4 vCPUs (Intel Xeon).", "r²SCAN single point (4 atoms, 16×16×16 k-mesh, spin-polarised): 79 s on 4 vCPUs (Intel Xeon).", "Together these used 25 vCPU-minutes."]}}